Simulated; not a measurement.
{"formula": "Y4AgSe2S", "space_group": "P2/m", "property": "relaxed structure and formation energy", "method": {"name": "r²SCAN", "program": "dft", "known_error": "On compounds other than oxides and halides in our tests, it missed measured formation enthalpies by 0.06 eV per atom and volumes by 1.6% on average. Its competing phases and elements may have used any of our builds. Put on one zero, their energies agreed within 0.13 meV per atom in nine of ten, but about one magnetic run in fifty ended in another state."}, "notes": ["A learned potential took the relaxation's first steps, and DFT finished it. No distortion of lower symmetry was looked for, except any that an order of spins or orbitals brings, so the crystal may be unstable against one.", "The hull is built from a list of measured and predicted phases of these elements, in the same method. Most of those were relaxed by a learned potential and then loosely by DFT, which in a few left the potential's cell as it was.", "In our tests the cohesive energies of 22 transition metals missed by 0.4 eV per atom on average, and a compound carries its elements' errors in proportion.", "The states at the Fermi level are averaged over about 0.1 eV.", "A label such as Y1 counts that element's sites, in the structure's order.", "The formation energy is relative to fcc Ag, hcp Y (ferromagnetic in r²SCAN, unlike the real metal; the moments lower that metal by about 40 meV per Y atom), trigonal Se and orthorhombic S₈.", "Our list of phases has no other structure of this formula, so none was compared."], "structure": {"cell": {"a": 7.084, "b": 4.001, "c": 7.124, "beta": 108.86}, "sites": [["Ag", "1a", 0, 0, 0], ["Y", "2m", 0.2399, 0, 0.74], ["Y", "2n", 0.2454, 0.5, 0.2539], ["Se", "1e", 0.5, 0.5, 0], ["Se", "1g", 0.5, 0, 0.5], ["S", "1f", 0, 0.5, 0.5]], "relaxed_in": "r²SCAN", "before_relaxation": {"source": "a calculated one from the Alexandria database", "space_group": "P2/m", "cell": {"a": 7.096, "b": 4.004, "c": 7.159, "beta": 108.67}, "sites": [["Ag", "1a", 0, 0, 0], ["Y", "2m", 0.2404, 0, 0.737], ["Y", "2n", 0.2484, 0.5, 0.2577], ["Se", "1e", 0.5, 0.5, 0], ["Se", "1g", 0.5, 0, 0.5], ["S", "1f", 0, 0.5, 0.5]]}}, "values": {"formation_energy_eV_per_atom": -1.614, "energy_above_hull_meV_per_atom": 52, "cohesive_energy_eV_per_atom": 5.03, "band_gap_eV": 0.0, "states_at_fermi_level_per_eV_per_atom": 0.6, "unenhanced_sommerfeld_coefficient_mJ_per_K2_per_mol_of_atoms": 1.42, "density_g_per_cm3": 5.68, "volume_Å3_per_atom": 23.88, "magnetic_order": "none", "dimensions_of_bonding": 3, "is_polar": false, "nearest_neighbours_Å": {"Y–S": 2.82, "Ag–Y": 2.87, "Y–Se": 2.88}, "neighbours": {"Ag": "6 Y (4 at 2.87 and 2 at 2.89 Å) [octahedron]", "Y1": "2 S at 2.82 Å, 1 Ag at 2.89 Å and 3 Se (1 at 2.89 and 2 at 2.94 Å)", "Y2": "1 S at 2.84 Å, 2 Ag at 2.87 Å and 3 Se (2 at 2.88 and 1 at 2.94 Å) [YSSe₃, with angles of 88, 89, 91 and 180°]", "Se1": "6 Y at 2.94 Å", "Se2": "6 Y (4 at 2.88 and 2 at 2.89 Å)", "S": "6 Y (4 at 2.82 and 2 at 2.84 Å)"}, "shortest_distances_of_other_pairs_Å": {"Y–Y": 3.97}, "lowest_mixture_of_other_formulas": [{"formula": "Y2SeS", "space_group": "R-3m", "share_of_atoms": 0.5, "formation_energy_eV_per_atom": -2.153, "structure_is_from": "Alexandria"}, {"formula": "Y2AgSe", "space_group": "Cmcm", "share_of_atoms": 0.5, "formation_energy_eV_per_atom": -1.18, "structure_is_from": "Alexandria"}], "energy_above_that_mixture_meV_per_atom": 52}, "notes_on_the_results": {"notes": ["Through its 3 Se and 2 S, Y1 shares edges with 8 Y, and corners with 9 Y (Y–S/Se–Y 90 to 180°). Through its 3 Se and 1 S, Y2 shares edges with 5 Y, and corners with 10 Y (Y–S/Se–Y 88 to 180°). That count leaves out Ag.", "No lower state came from starting with parallel or opposed spins."]}, "run_times": {"relaxation_and_ground_state": ["The learned potential PET-MAD, first guess at the structure, which DFT may not use (8 atoms): 13 s on 4 vCPUs (AMD EPYC).", "r²SCAN single point, 10 runs (8 atoms): from 11 s (168 k-points, light settings) to 34 s (168 k-points, spin-polarised, light settings) on 4 vCPUs (AMD EPYC), summing to 3.4 min.", "r²SCAN single point, 3 runs: from 11 s (8 atoms, 432 k-points) to 22 s (16 atoms, 108 k-points, spin-polarised, light settings) on 16 vCPUs (AMD EPYC), summing to 50 s.", "r²SCAN relaxation (8 atoms, 224 k-points, 5 steps): 13 s on 16 vCPUs (AMD EPYC).", "r²SCAN single point with band energies (8 atoms, 240 k-points, bands at 324 k-points): 14 s on 16 vCPUs (AMD EPYC).", "Together these used 35 vCPU-minutes."]}}